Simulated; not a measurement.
{"formula": "Sc3PdIn3Ge2", "space_group": "P-62m", "property": "electric field gradients and quadrupole couplings", "method": {"name": "r²SCAN", "program": "our DFT code", "known_error": "In our tests on 74 crystals, 83 quadrupole couplings of various elements lay typically 10% from the measured ones, and within 25% four times in five, though small ones can be far off."}, "notes": ["The gradients are for atoms at rest. Vzz is the tensor's principal value of largest size. A coupling is the size of eQVzz/h, for the isotope's tabulated quadrupole moment Q (Stone, IAEA, INDC(NDS)-0833, 2021).", "Spin–orbit coupling is left out, which can move the gradients at and beside In. In our tests it moved some heavy elements' by next to nothing, and Bi's in Bi₂Se₃ by over half.", "The gradient at Pd is what is left of large parts that cancel. In our repeats of gradients over 0.3 × 10²¹ V/m² that passed our other checks, our DFT code's and VASP's sizes differed by over a quarter at 3 of 36 sites of Pd and 12 of 55 of Pt."], "caution": "Some of these results are doubtful; see the notes after them.", "structure": {"cell": {"a": 7.109, "c": 4.112}, "sites": [["Sc", "3f", 0.411, 0, 0], ["Pd", "1a", 0, 0, 0], ["In", "3g", 0.7496, 0, 0.5], ["Ge", "2d", "1/3", "2/3", 0.5]], "relaxed_in": "r²SCAN", "starting_structure": "a calculated one from the Alexandria database"}, "values": {"sites": {"Sc": {"Vzz_1e21_V_per_m2": -0.05, "asymmetry": 0.66, "isotope": "45Sc", "quadrupole_coupling_size_MHz": 0.272, "highest_NQR_line_MHz": 0.056}, "Pd": {"Vzz_1e21_V_per_m2": -0.19, "asymmetry": 0.0, "isotope": "105Pd", "quadrupole_coupling_size_MHz": 3.11, "highest_NQR_line_MHz": 0.932}, "In": {"Vzz_1e21_V_per_m2": -9.6, "asymmetry": 0.25, "Vzz_axis": "along c", "isotope": "115In", "quadrupole_coupling_size_MHz": 179, "highest_NQR_line_MHz": 29.7}, "Ge": {"Vzz_1e21_V_per_m2": -8.45, "asymmetry": 0.0, "isotope": "73Ge", "quadrupole_coupling_size_MHz": 40.0, "highest_NQR_line_MHz": 6.67}}}, "ground_state": {"method": "r²SCAN", "program": "our DFT code", "energy_above_hull_meV_per_atom": 70, "magnetic_order": "none"}, "notes_on_the_results": {"notes": ["By Löwdin's projections, In's p orbital along the axis of Vzz holds 0.95 electrons, and the two across it 0.72 each on average. These counts move charge from anions to cations, so they compare only between sites with like neighbours, and to about 0.03 electron. In our tests such counts followed large changes of a gradient, but not always those of about 10%.", "At Sc, Pd and Ge, a coarser mesh of k-points may change the gradient by up to a quarter, or by 0.04 × 10²¹ V/m² where it is small."]}, "run_times": {"this_property": ["Our DFT code, r²SCAN single point with electric field gradients (9 atoms, 2,880 k-points): 19 s on 16 vCPUs (AMD EPYC).", "Our DFT code, r²SCAN single point with electric field gradients (9 atoms, 1,296 k-points): 45 s on 4 vCPUs (Intel Xeon).", "Our DFT code, r²SCAN single point (9 atoms, 588 k-points): 37 s on 4 vCPUs (Intel Xeon).", "Together these used 11 vCPU-minutes."]}}